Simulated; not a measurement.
{"formula": "FrK5F6", "space_group": "C2/m", "property": "refractive index and optical absorption", "method": {"name": "r²SCAN by independent particles, moved to HSE06's gap, without excitons, local fields, phonons or spin–orbit coupling", "program": "dft", "known_error": "In our tests on 54 crystals with direct gaps over 1.2 eV, it missed the refractive index measured below the gap by 3% on average, while Abbe numbers were about a quarter too high, and absorption near the edge was often only half the measured."}, "notes": ["The onsets rest on HSE06's gap, which is too narrow in such halides, and leave out excitons, which lower a real edge and so take back part of that error. In our tests on five, that gap lay from 1.5 eV under the measured edge of absorption to 0.3 above it.", "The remaining notes are on the crystal's structure and ground state.", "Nearly all the compounds of Fr from which the hull is built are copies of like elements' compounds, so a missing competing phase is likelier than usual.", "The gap of a halide in r²SCAN is typically 25 to 35% too narrow, by our tests.", "With spin–orbit coupling a gap in r²SCAN is usually too narrow, so it needn't be nearer the real one than the gap without."], "caution": "Some of these results are doubtful; see the notes after them.", "structure": {"cell": {"a": 6.731, "b": 11.629, "c": 6.705, "beta": 109.72}, "sites": [["Fr", "2a", 0, 0, 0], ["K", "2d", 0, 0.5, 0.5], ["K", "4g", 0, 0.3331, 0], ["K", "4h", 0, 0.1654, 0.5], ["F", "4i", 0.2694, 0, 0.7349], ["F", "8j", 0.2326, 0.32, 0.7408]], "relaxed_in": "r²SCAN", "starting_structure": "a guess, made by putting other elements into another crystal's structure, with its cell estimated from like compounds, by learned potentials and a fit to DFT's volumes"}, "values": {"refractive_index_at_long_wavelengths": 1.44, "electronic_permittivity": 2.08, "refractive_index_at_589_nm": 1.45, "birefringence_at_long_wavelengths": 0.001, "birefringence_at_589_nm": 0.001, "abbe_number": 86, "onset_of_direct_absorption_at_1_per_μm_eV": 7.58, "onset_above_band_gap_eV": 0.09, "onset_of_direct_absorption_at_10_per_μm_eV": 8.48, "direct_absorption_at_589_nm_per_μm": 0, "efficiency_of_an_ideal_solar_cell_0.5_μm_thick_by_direct_absorption_percent": 0.0}, "ground_state": {"method": "r²SCAN", "program": "dft", "energy_above_hull_meV_per_atom": 28, "magnetic_order": "none"}, "notes_on_the_results": {"notes": ["Every transition is moved up by 1.21 eV, which makes the least direct gap 7.50 eV, as in HSE06. That is also its band gap, to within 0.02 eV.", "The transition across r²SCAN's least direct gap, at Γ, is weak: its Kane energy 2|p|²/m is 0.57 eV, as a mean over polarisations. The first transition at that point whose mean Kane energy is 1 eV or more lies 0.04 eV higher.", "The polarisations' onsets lie close together: their spread, from where one reaches 1 per μm to where all do, is 0.06 eV.", "Up to 15 eV, the mean ε₂, smoothed by 0.1 eV, has peaks of 1.7 at 11.7 eV, 1.7 at 12.4 eV and 3.5 at 13.9 eV.", "Spin–orbit coupling, which is left out, narrows the least direct gap by 0.30 eV, and may move the onsets by as much."]}, "run_times": {"this_property": ["HSE06 single point with band energies (12 atoms, 3×3×3 k-mesh, bands at 5 k-points): 17 s on 16 vCPUs (Intel Xeon).", "r²SCAN single point with independent-particle optics, 2 runs (12 atoms, 80 k-points): 25 s (1 k-point for the optics, 31 empty bands) and 5.8 min (52 empty bands, k·p interpolation between the k-points) on 4 vCPUs (Intel Xeon).", "Together these used 29 vCPU-minutes."]}}